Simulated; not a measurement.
{"formula": "Ba7Hf(BO3)6", "space_group": "R-3", "property": "relaxed structure and formation energy", "method": {"name": "r²SCAN", "program": "dft", "known_error": "On oxides and halides in our tests, it missed measured formation enthalpies by 0.07 eV per atom and volumes by 1% on average. Its competing phases and elements may have used any of our builds. Put on one zero, their energies agreed within 0.13 meV per atom in nine of ten, but about one magnetic run in fifty ended in another state."}, "notes": ["A learned potential took the relaxation's first steps, and DFT finished it. No distortion of lower symmetry was looked for, except any that an order of spins or orbitals brings, so the crystal may be unstable against one.", "The values with spin–orbit coupling rest on a further run, with no atom moved. All the others leave it out.", "The hull is built from a list of measured and predicted phases of these elements, in the same method. Most of those were relaxed by a learned potential and then loosely by DFT, which in a few left the potential's cell as it was.", "In our tests the cohesive energies of 22 transition metals missed by 0.4 eV per atom on average, and a compound carries its elements' errors in proportion.", "A label such as Ba1 counts that element's sites, in the structure's order.", "The formation energy is relative to bcc Ba, hcp Hf, α-rhombohedral B and O₂ molecules.", "Our list of phases has no other structure of this formula, so none was compared.", "The gap in r²SCAN is typically 20 to 30% too narrow, by our tests."], "structure": {"cell": {"a": 13.14, "c": 9.674}, "sites": [["Ba", "3a", 0, 0, 0], ["Ba", "18f", 0.0392, 0.4669, 0.3082], ["Hf", "3b", 0, 0, 0.5], ["B", "18f", 0.0582, 0.1944, 0.2487], ["O", "18f", 0.0038, 0.2541, 0.2043], ["O", "18f", 0.0373, 0.1483, 0.3847], ["O", "18f", 0.0435, 0.8654, 0.1685]], "relaxed_in": "r²SCAN", "before_relaxation": {"source": "a guess, made by putting other elements into another crystal's structure, and relaxing or resizing it with learned potentials", "space_group": "R-3", "cell": {"a": 13.14, "c": 9.667}, "sites": [["Ba", "3a", 0, 0, 0], ["Ba", "18f", 0.0379, 0.4657, 0.3091], ["Hf", "3b", 0, 0, 0.5], ["B", "18f", 0.0566, 0.1935, 0.2491], ["O", "18f", 0.001, 0.2515, 0.2032], ["O", "18f", 0.0366, 0.1486, 0.3855], ["O", "18f", 0.0442, 0.8664, 0.1694]]}}, "values": {"formation_energy_eV_per_atom": -3.099, "energy_above_hull_meV_per_atom": 0, "cohesive_energy_eV_per_atom": 6.5, "band_gap_eV": 4.9, "gap_is_direct": false, "least_direct_gap_eV": 4.96, "density_g_per_cm3": 5.14, "volume_Å3_per_atom": 15.07, "magnetic_order": "none", "formation_energy_with_spin_orbit_eV_per_atom": -3.099, "band_gap_with_spin_orbit_eV": 4.89, "least_direct_gap_with_spin_orbit_eV": 4.95, "dimensions_of_bonding": 3, "is_polar": false, "nearest_neighbours_Å": {"B–O": 1.37, "Hf–O": 2.08, "Ba–O": 2.61}, "neighbours": {"Ba1": "6 O at 2.67 Å [BaO₆ octahedron, angles 87 to 93°]", "Ba2": "9 O at 2.61 to 3.19 Å", "Hf": "6 O at 2.08 Å [HfO₆ octahedron, angles 86 to 94°]", "B": "3 O (2 at 1.37 and 1 at 1.42 Å)", "O1": "1 B at 1.37 Å and 4 Ba at 2.78 to 3.19 Å", "O2": "1 B at 1.42 Å, 1 Hf at 2.08 Å (B–O–Hf 143°) and 3 Ba (1 at 2.84, 1 at 3.00 and 1 at 3.10 Å)", "O3": "1 B at 1.37 Å and 3 Ba (1 at 2.61, 1 at 2.67 and 1 at 2.69 Å)"}, "shortest_distances_of_other_pairs_Å": {"Ba–B": 3.14, "Ba–Hf": 3.68}, "lowest_mixture_of_other_formulas": [{"formula": "Ba3(BO3)2", "space_group": "C2/c", "share_of_atoms": 0.688, "formation_energy_eV_per_atom": -3.026, "structure_is_from": "our own calculations"}, {"formula": "BaHf(BO3)2", "space_group": "R-3c", "share_of_atoms": 0.312, "formation_energy_eV_per_atom": -3.208, "structure_is_from": "the Materials Project"}], "energy_above_that_mixture_meV_per_atom": -16}, "notes_on_the_results": {"notes": ["Through its 6 O, Ba1 shares corners with 12 Ba (Ba–O–Ba 109 to 130°) and 6 B. Through its 9 O, Ba2 shares faces with 2 Ba and 1 Hf, edges with 5 Ba and 3 B, and corners with 6 Ba and 3 B. Through its 6 O, Hf shares faces with 6 Ba, and corners with 6 B. Through its 3 O, B shares edges with 3 Ba, and corners with 4 Ba and 1 Hf.", "The relaxed crystal is itself among the listed phases, one built by analogy with a form of Ba₇SnB₆O₁₈.", "No moments survive from a start with parallel spins.", "The band gap is indirect, from a point near k = (0.11, 0.52, 0.17) to Γ. The least direct gap lies at Γ. Here k is in the reciprocal axes of the conventional cell."]}, "run_times": {"relaxation_and_ground_state": ["The learned potential PET-MAD, first guess at the structure, which DFT may not use (32 atoms): 12 s on 4 vCPUs (Intel Xeon).", "r²SCAN single point, 2 runs (32 atoms): 12 s (3×3×3 k-mesh, spin-polarised) and 12 s (100 k-points) on 16 vCPUs.", "r²SCAN single point (32 atoms, 3×3×3 k-mesh): 15 s on 4 vCPUs (AMD EPYC).", "r²SCAN relaxation (32 atoms, 3×3×3 k-mesh, 6 steps): 13 s on 16 vCPUs (AMD EPYC).", "r²SCAN single point with band energies, 3 runs (32 atoms, 3×3×3 k-mesh): from 9 s (bands at 19 k-points) to 16 s (bands at 47 k-points) on 16 vCPUs (AMD EPYC), summing to 36 s.", "r²SCAN+SOC single point with band energies (32 atoms, 3×3×3 k-mesh, bands at 9 k-points): 20 s on 16 vCPUs (AMD EPYC).", "Together these used 27 vCPU-minutes."]}}